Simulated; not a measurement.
{"what": "The passage of one Mg atom through graphene with a divacancy rebuilt as three pentagons and three heptagons.", "series": ["Metals through graphene with a divacancy rebuilt as three pentagons and three heptagons (the metal changes)", "Mg through openings in graphene (the opening changes)"], "method": "Plane-wave PAW DFT in our DFT code, with a smooth cutoff about 390 eV, Gaussian smearing of 0.05 eV, a dipole correction and a search for lower electronic states at each minimum and top. Structures, and every value that names no other method, are from r²SCAN+rVV10 on a shifted 2×2 k-mesh, at its own lattice constant. The values of HSE06+rVV10, rev-vdW-DF2, RPBE are single points at those structures, and not their own minima or saddles. HSE06's rVV10 has our DFT code's own fitted damping. RPBE has no dispersion. Each value under energies includes the change that r²SCAN+rVV10 gave on a shifted 4×4 k-mesh. The periodic cell is neutral, with one guest, and the sheet free-standing, with no substrate, metal film or field. Energies are static, with no zero-point or thermal terms, and with collinear spin and no spin–orbit coupling.", "search": "The learned potential PET-MAD-S 1.6 proposed the structures: it dropped the atom on up to ten spots of each face (or of one, where they're alike) and put it at 16 random places in the sheet, all within 2.3 Å of the defect's middle, and relaxed 6 ways through, of which 1 had its minima relaxed in DFT. The minima and tops given here were then relaxed in r²SCAN+rVV10, with every atom free and the cell fixed, the tops by a climbing elastic band. The atom was also dropped into the widest channel in r²SCAN+rVV10 itself. The path is the lowest over all those hops, which may be joined through copies by symmetry. Hops that looked far lower than the highest weren't climbed. No path was tried on which the atom stays behind in place of one of the sheet's, so a lower route may exist.", "lab_check": "The barriers are unchecked, as we found no measured one for a metal's passage through a known opening. Against related measurements, mostly on supported sheets or bulk crystals, r²SCAN+rVV10 missed two of our marks. Taking a top under the free atom's energy plus 0.3 eV as passable, it gave 4 of 5 reported outcomes (3 of them inferred with DFT's help), but not the only one that was blocked, Au at bilayer silica. For K on graphene it gave a binding 46% (0.46 eV) stronger, and a height just over 7% lower, than those on graphite, against marks of 25% and 7%. It met our marks on 6 bond lengths in graphene's holes (1.2% off on average; 4 are EXAFS fits of N-doped carbon powders) and on adatoms' sites and magnetism (5 of 6 right, but not Co's site).", "known_errors": "The search can miss a lower path or minimum. A second one, with other random starts and twice the effort, moved 5 of 58 random cases' barriers by over 0.1 eV: one down by 0.4 eV (53%), and four up by 8 to 14%. Another learned potential led DFT to a barrier over 0.1 eV lower in 2 of 27 (by 4 to 5%), and to such a deeper minimum in 1 of 28 (by 7% of its binding). Cells about twice as large moved 10 barriers by 0.05 eV on average (1.5% of their mean, but 45% of the smallest), and their binding energies by up to 7%, though the cases that depend most on the k-mesh weren't among them. In 4 cases VASP, on the same structures, differed by up to 0.02 eV in the barrier (at most 8%) and up to 0.13 eV in the binding energy (29% of that one).", "definitions": "A minimum counts if the guest has pulled none of the sheet's atoms from its place and lies within 3.1 Å of the defect's axis, or else only where no other was found. A landing is the lowest such one that an atom dropped from that side relaxed into, which can lie within the sheet, or at which the proposed paths stopped at over 0.5 Å from the middle on that side, if the way from there has the same top. A barrier is the path's top over that landing, so it leaves out the energy to get away again afterwards. The binding energy is the free atom's and the empty sheet's, less that of the deepest minimum that counts, which needn't lie on the path. A height is over the sheet's middle plane, as that lies about the atom. The solid metal is hcp Mg.", "empty_sheet": {"cell": "C70", "unstrained_lattice_constant_A": 2.455, "faces_are_alike": true, "widest_straight_channel_radius_to_the_nuclei_A": 1.59, "buckling_A": 0.01, "cell_moment_muB": {"r²SCAN+rVV10": 0.0, "HSE06+rVV10": 0.0, "rev-vdW-DF2": 0.0, "RPBE": 0.0}, "about_the_moments": "On the finer k-mesh r²SCAN+rVV10 gives the cell 0.72 μB, so these moments, and the splitting of any levels, come partly from the coarser one.", "work_function_of_the_upper_face_eV": 4.74, "about": "This is the lowest form that was found from starts near the plain cut. One whose atoms have hopped to other sites could be lower."}, "free_atom_moment_muB": {"r²SCAN+rVV10": 0.0, "HSE06+rVV10": 0.0, "rev-vdW-DF2": 0.0, "RPBE": 0.0}, "energies": {"barrier_from_above_eV": {"r²SCAN+rVV10": 5.7, "HSE06+rVV10": 5.73, "rev-vdW-DF2": 6.0, "RPBE": 6.3}, "binding_energy_eV": {"r²SCAN+rVV10": 1.09, "HSE06+rVV10": 1.03, "rev-vdW-DF2": 0.67, "RPBE": 0.32}, "top_over_the_free_atom_eV": {"r²SCAN+rVV10": 4.62, "HSE06+rVV10": 4.69, "rev-vdW-DF2": 5.33, "RPBE": 5.98}, "deepest_minimum_over_the_solid_metal_eV": {"r²SCAN+rVV10": 0.72}, "top_over_the_solid_metal_eV": {"r²SCAN+rVV10": 6.43}, "deepest_minimum_over_an_adatom_on_the_perfect_sheet_eV": {"r²SCAN+rVV10": -0.95, "HSE06+rVV10": -0.86, "rev-vdW-DF2": -0.51, "RPBE": -0.37}, "top_over_an_adatom_on_the_perfect_sheet_eV": {"r²SCAN+rVV10": 4.76, "HSE06+rVV10": 4.86, "rev-vdW-DF2": 5.48, "RPBE": 5.93}}, "agreement": {"barrier_from_above": "The 4 functionals span 0.60 eV (11% of r²SCAN+rVV10's value), and agree on the sign.", "binding_energy": "The 4 functionals span 0.77 eV (71% of r²SCAN+rVV10's value), and agree on the sign.", "top_over_the_free_atom": "The 4 functionals span 1.36 eV (29% of r²SCAN+rVV10's value), and agree on the sign."}, "rates": {"about": "log₁₀ of the passages a second of an atom at the upper landing, by Arrhenius's law with an assumed, and not calculated, attempt frequency of 10¹³ per second. It leaves out getting away on the far side, and the atom's leaving by easier ways.", "at_100_C": {"r²SCAN+rVV10": -64.0, "HSE06+rVV10": -64.4, "rev-vdW-DF2": -68.0, "RPBE": -72.1, "spread_in_decades": 8.1}, "at_400_C": {"r²SCAN+rVV10": -29.7, "HSE06+rVV10": -29.9, "rev-vdW-DF2": -31.9, "RPBE": -34.2, "spread_in_decades": 4.5}}, "landing_from_above": {"height_A": 1.87, "nearest_neighbours_A": {"C": [2.43, 2.43, 2.48, 2.48, 2.52]}, "guest_hirshfeld_moment_muB": 0.74, "guest_bader_charge_e": 1.03, "largest_move_of_a_sheet_atom_A": 0.05, "cell_moment_muB": {"r²SCAN+rVV10": 0.86, "HSE06+rVV10": 0.98, "rev-vdW-DF2": 0.75, "RPBE": 0.76}, "work_function_of_the_upper_face_eV": 4.47}, "top_of_the_path": {"height_A": 0.0, "nearest_neighbours_A": {"C": [1.79, 1.79, 1.86, 1.86, 1.94, 1.97, 1.97]}, "guest_hirshfeld_moment_muB": 0.0, "guest_bader_charge_e": 1.68, "largest_move_of_a_sheet_atom_A": 0.22, "cell_moment_muB": {"r²SCAN+rVV10": 0.0, "HSE06+rVV10": 0.0, "rev-vdW-DF2": 0.0, "RPBE": 0.0}, "work_function_of_the_upper_face_eV": 4.03, "energy_of_bending_the_sheet_alone_eV": 2.83}, "path": {"about": "From above to below, in r²SCAN+rVV10, without the finer mesh. Energies count from the landing from above, and the images' include the smearing's entropy.", "steps": [{"minimum_eV": 0.0, "height_A": 1.87, "nearest_neighbours_A": {"C": [2.43, 2.43, 2.48, 2.48, 2.52]}}, {"hop": "climbed", "top_eV": 5.6, "images_height_A": [1.87, 1.4, 0.69, 0.0, -0.75, -1.43, -1.85], "images_eV": [0.02, 0.33, 3.13, 5.6, 2.76, 0.28, 0.02], "images_cell_moment_muB": [0.6, 0.0, 0.0, 0.0, 0.0, 0.0, 0.4]}, {"minimum_eV": 0.0, "height_A": -1.87, "nearest_neighbours_A": {"C": [2.43, 2.43, 2.48, 2.48, 2.52]}}], "crosses_this_far_from_the_axis_A": 1.8}, "structures": {"about": "Cartesian positions in Å, from r²SCAN+rVV10, of the guest and of 24 of the sheet's atoms about its way.", "cell": [[14.728, 0.0, 0.0], [-7.364, 12.755, 0.0], [0.0, 0.0, 14.0]], "empty": ["C -0.17 2.70 0.00", "C 2.36 -2.65 0.00", "C 3.62 -3.43 0.00", "C 2.42 -1.20 0.00", "C 2.42 1.20 0.00", "C 3.75 0.69 0.00", "C 1.12 3.37 0.00", "C 2.36 2.65 0.00", "C 3.75 -0.70 0.00", "C 4.96 -1.40 0.00", "C -3.47 0.72 0.00", "C -1.26 -5.00 0.00", "C -2.48 -2.90 0.00", "C -1.27 -3.59 0.00", "C -3.48 -0.72 0.00", "C -2.25 -1.50 0.00", "C -2.25 1.50 0.00", "C 1.16 -4.84 0.00", "C -0.17 -2.70 0.00", "C 1.12 -3.37 0.00", "C 0.00 0.00 0.00", "C 1.49 0.00 0.00", "C -0.74 1.29 0.00", "C -0.74 -1.29 0.00"], "landing_from_above": ["Mg 0.81 -1.40 1.87", "C -0.17 2.71 -0.02", "C 2.37 -2.67 -0.03", "C 3.62 -3.43 -0.02", "C 2.43 -1.21 0.00", "C 2.43 1.21 0.02", "C 3.75 0.70 0.02", "C 1.12 3.37 0.00", "C 2.36 2.66 0.01", "C 3.75 -0.69 0.02", "C 4.96 -1.41 0.01", "C -3.48 0.72 0.00", "C -1.26 -5.00 0.02", "C -2.48 -2.90 0.02", "C -1.27 -3.60 0.02", "C -3.48 -0.72 0.01", "C -2.26 -1.50 0.02", "C -2.26 1.50 -0.02", "C 1.16 -4.85 -0.02", "C -0.17 -2.71 0.00", "C 1.13 -3.39 -0.03", "C -0.02 0.03 -0.04", "C 1.49 0.02 0.01", "C -0.75 1.30 -0.03", "C -0.76 -1.28 0.01"], "top_of_the_path": ["Mg 0.88 -1.53 0.01", "C -0.18 2.75 0.00", "C 2.45 -2.71 0.01", "C 3.66 -3.46 0.01", "C 2.63 -1.19 0.01", "C 2.50 1.28 0.00", "C 3.81 0.74 0.00", "C 1.12 3.39 0.00", "C 2.39 2.70 0.00", "C 3.87 -0.65 0.01", "C 5.04 -1.40 0.01", "C -3.50 0.72 0.00", "C -1.30 -5.06 0.00", "C -2.54 -2.93 0.00", "C -1.37 -3.68 0.00", "C -3.54 -0.72 0.00", "C -2.35 -1.53 0.00", "C -2.29 1.52 0.00", "C 1.17 -4.90 0.01", "C -0.28 -2.88 0.01", "C 1.13 -3.48 0.01", "C -0.09 0.16 0.00", "C 1.55 0.21 0.00", "C -0.79 1.36 0.00", "C -0.96 -1.24 0.00"]}, "run_times": ["relaxation with r²SCAN+rVV10 in our DFT code (2 atoms): 4 s on 8 vCPUs (AMD EPYC).", "starting structures, relaxed by the learned potential PET-MAD-S 1.6 (70 atoms): 69 s on 4 vCPUs (AMD EPYC).", "r²SCAN+rVV10 relaxations in our DFT code, with searches for lower electronic states, 8 runs (70 to 71 atoms): 52 to 504 s each on 16 vCPUs (AMD EPYC, Intel Xeon).", "a search for resting places and paths, by the learned potential PET-MAD-S 1.6 (71 atoms): 387 s on 8 vCPUs (AMD EPYC).", "r²SCAN+rVV10 climbing elastic band in our DFT code, with a search for lower electronic states at its top (71 atoms): 688 s on 16 vCPUs (Intel Xeon).", "single points in our DFT code, with searches for lower electronic states, by r²SCAN+rVV10, rev-vdW-DF2, RPBE, 4 runs (1 to 71 atoms): 50 to 769 s each on 16 vCPUs (AMD EPYC, Intel Xeon).", "HSE06+rVV10 single point in our DFT code, started from r²SCAN+rVV10's, with searches for lower electronic states, 2 runs (71 atoms): 23 to 24 s each on one H100.", "single points in our DFT code, with searches for lower electronic states, by r²SCAN+rVV10 (70 atoms): 245 s on 16 vCPUs (Intel Xeon).", "HSE06+rVV10 single point in our DFT code, started from r²SCAN+rVV10's, with searches for lower electronic states, 2 runs (1 to 70 atoms): 14 to 21 s each on one H200.", "r²SCAN+rVV10 relaxation of the solid metal in our DFT code (2 atoms): 16 s on 8 vCPUs (AMD EPYC)."]}